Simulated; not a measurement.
{"formula": "Nd3Si2S8Br", "space_group": "C2/c", "property": "infrared spectrum", "method": {"name": "r²SCAN, from the harmonic vibrations at Γ and the Born charges", "program": "our DFT code", "known_error": "In our tests of r²SCAN on 200 measured infrared and Raman lines of 41 crystals, half of the frequencies were within 1.6% and nine in ten within 7%, soft ones worst, but no intensity was compared with a measurement; none of those tests used our PAW files with 4f in the core."}, "notes": ["By symmetry, the optical modes are 20Ag + 22Bg, seen in Raman spectra alone; and 19Au + 20Bu, seen in infrared spectra alone.", "Only a few kinds of bond are examined in naming a mode's motion, so it may also stretch others.", "The lines are at their harmonic, transverse frequencies. Stability away from Γ wasn't calculated. Intensities are areas, averaged over directions and for a mole of the formula as it's written. A relative one has the largest as 100, and is null where symmetry forbids the line. Brackets give the direction of the field that is absorbed. Only the main shares of the kinetic energy are given.", "The remaining notes are on the crystal's structure and ground state.", "Nd is calculated as trivalent, with its 4f electrons held in the core, so their moment and levels are left out. Its PAW file is pslibrary's, regenerated with an added f projector that was set by agreement with VASP.", "The gap in r²SCAN is usually too narrow, but the 4f levels that are left out, above all Pr's and Tb's, can really lie inside a wide gap, and make the real one narrower still."], "caution": "Some of these results are doubtful; see the notes after them.", "values": {"infrared_active_lines": 39, "strongest_line_cm-1": 550, "its_intensity_km_per_mol": 765, "total_intensity_km_per_mol": 5763, "highest_polar_longitudinal_frequency_cm-1": 579, "lines": [{"frequency_cm-1": 51, "symmetry": "Bg", "relative_intensity": null, "raman_active": true, "kinetic_energy": "Br 60%, Nd 34%"}, {"frequency_cm-1": 51, "symmetry": "Bu (⊥ b)", "relative_intensity": 9, "raman_active": false, "kinetic_energy": "Nd 84%", "motion": "stretches Nd–S"}, {"frequency_cm-1": 56, "symmetry": "Ag", "relative_intensity": null, "raman_active": true, "kinetic_energy": "Nd 73%, S 17%"}, {"frequency_cm-1": 57, "symmetry": "Bg", "relative_intensity": null, "raman_active": true, "kinetic_energy": "Nd 62%, Br 21%, S 16%"}, {"frequency_cm-1": 57, "symmetry": "Bu (⊥ b)", "relative_intensity": 0, "raman_active": false, "kinetic_energy": "Br 82%"}, {"frequency_cm-1": 61, "symmetry": "Bg", "relative_intensity": null, "raman_active": true, "kinetic_energy": "Nd 49%, Br 40%"}, {"frequency_cm-1": 65, "symmetry": "Au (∥ b)", "relative_intensity": 3, "raman_active": false, "kinetic_energy": "Nd 72%, S 22%"}, {"frequency_cm-1": 66, "symmetry": "Bg", "relative_intensity": null, "raman_active": true, "kinetic_energy": "Nd 51%, Br 39%", "motion": "stretches Nd–Br"}, {"frequency_cm-1": 69, "symmetry": "Bu (⊥ b)", "relative_intensity": 17, "raman_active": false, "kinetic_energy": "Br 56%, Nd 35%", "motion": "stretches Nd–Br"}, {"frequency_cm-1": 79, "symmetry": "Ag", "relative_intensity": null, "raman_active": true, "kinetic_energy": "Nd 82%"}, {"frequency_cm-1": 82, "symmetry": "Ag", "relative_intensity": null, "raman_active": true, "kinetic_energy": "Nd 77%, S 18%"}, {"frequency_cm-1": 84, "symmetry": "Au (∥ b)", "relative_intensity": 0, "raman_active": false, "kinetic_energy": "Nd 78%"}, {"frequency_cm-1": 93, "symmetry": "Ag", "relative_intensity": null, "raman_active": true, "kinetic_energy": "Nd 80%, S 15%"}, {"frequency_cm-1": 100, "symmetry": "Bg", "relative_intensity": null, "raman_active": true, "kinetic_energy": "Nd 62%, Br 20%, S 15%"}, {"frequency_cm-1": 104, "symmetry": "Au (∥ b)", "relative_intensity": 0, "raman_active": false, "kinetic_energy": "Nd 83%"}, {"frequency_cm-1": 107, "symmetry": "Bu (⊥ b)", "relative_intensity": 2, "raman_active": false, "kinetic_energy": "Nd 54%, S 28%"}, {"frequency_cm-1": 108, "symmetry": "Bg", "relative_intensity": null, "raman_active": true, "kinetic_energy": "Nd 79%"}, {"frequency_cm-1": 114, "symmetry": "Bu (⊥ b)", "relative_intensity": 10, "raman_active": false, "kinetic_energy": "Nd 60%, S 27%"}, {"frequency_cm-1": 114, "symmetry": "Au (∥ b)", "relative_intensity": 12, "raman_active": false, "kinetic_energy": "Br 51%, Nd 29%, S 17%"}, {"frequency_cm-1": 114, "symmetry": "Ag", "relative_intensity": null, "raman_active": true, "kinetic_energy": "Br 67%, Nd 22%", "motion": "stretches Nd–Br"}, {"frequency_cm-1": 117, "symmetry": "Ag", "relative_intensity": null, "raman_active": true, "kinetic_energy": "S 82%"}, {"frequency_cm-1": 117, "symmetry": "Bg", "relative_intensity": null, "raman_active": true, "kinetic_energy": "Nd 69%, S 26%"}, {"frequency_cm-1": 128, "symmetry": "Bu (⊥ b)", "relative_intensity": 25, "raman_active": false, "kinetic_energy": "S 73%, Nd 16%", "motion": "stretches Nd–S"}, {"frequency_cm-1": 128, "symmetry": "Au (∥ b)", "relative_intensity": 4, "raman_active": false, "kinetic_energy": "S 46%, Nd 21%, Br 18%"}, {"frequency_cm-1": 128, "symmetry": "Ag", "relative_intensity": null, "raman_active": true, "kinetic_energy": "S 74%, Nd 17%", "motion": "stretches Nd–S"}, {"frequency_cm-1": 135, "symmetry": "Bu (⊥ b)", "relative_intensity": 22, "raman_active": false, "kinetic_energy": "S 66%, Nd 26%", "motion": "stretches Nd–S"}, {"frequency_cm-1": 137, "symmetry": "Au (∥ b)", "relative_intensity": 20, "raman_active": false, "kinetic_energy": "S 76%, Nd 15%", "motion": "stretches Nd–S"}, {"frequency_cm-1": 138, "symmetry": "Bg", "relative_intensity": null, "raman_active": true, "kinetic_energy": "S 74%", "motion": "shifts SiS₄ groups"}, {"frequency_cm-1": 140, "symmetry": "Bu (⊥ b)", "relative_intensity": 20, "raman_active": false, "kinetic_energy": "S 51%, Nd 32%, Si 17%"}, {"frequency_cm-1": 145, "symmetry": "Ag", "relative_intensity": null, "raman_active": true, "kinetic_energy": "S 68%, Si 22%", "motion": "shifts SiS₄ groups"}, {"frequency_cm-1": 151, "symmetry": "Bg", "relative_intensity": null, "raman_active": true, "kinetic_energy": "S 67%, Nd 27%", "motion": "stretches Nd–S"}, {"frequency_cm-1": 154, "symmetry": "Au (∥ b)", "relative_intensity": 18, "raman_active": false, "kinetic_energy": "S 69%, Nd 20%", "motion": "stretches Nd–S"}, {"frequency_cm-1": 156, "symmetry": "Bg", "relative_intensity": null, "raman_active": true, "kinetic_energy": "S 65%, Si 19%", "motion": "shifts SiS₄ groups"}, {"frequency_cm-1": 157, "symmetry": "Bu (⊥ b)", "relative_intensity": 20, "raman_active": false, "kinetic_energy": "S 53%, Nd 35%", "motion": "stretches Nd–S"}, {"frequency_cm-1": 158, "symmetry": "Ag", "relative_intensity": null, "raman_active": true, "kinetic_energy": "S 68%, Si 21%", "motion": "shifts SiS₄ groups"}, {"frequency_cm-1": 169, "symmetry": "Au (∥ b)", "relative_intensity": 0, "raman_active": false, "kinetic_energy": "S 95%", "motion": "turns SiS₄ groups"}, {"frequency_cm-1": 172, "symmetry": "Bg", "relative_intensity": null, "raman_active": true, "kinetic_energy": "S 89%", "motion": "turns SiS₄ groups"}, {"frequency_cm-1": 177, "symmetry": "Bu (⊥ b)", "relative_intensity": 8, "raman_active": false, "kinetic_energy": "S 79%, Nd 16%", "motion": "turns SiS₄ groups"}, {"frequency_cm-1": 178, "symmetry": "Au (∥ b)", "relative_intensity": 12, "raman_active": false, "kinetic_energy": "S 77%", "motion": "stretches Nd–S"}, {"frequency_cm-1": 186, "symmetry": "Bg", "relative_intensity": null, "raman_active": true, "kinetic_energy": "S 86%", "motion": "stretches Nd–S"}, {"frequency_cm-1": 192, "symmetry": "Ag", "relative_intensity": null, "raman_active": true, "kinetic_energy": "S 78%", "motion": "stretches Nd–S"}, {"frequency_cm-1": 200, "symmetry": "Au (∥ b)", "relative_intensity": 3, "raman_active": false, "kinetic_energy": "S 87%", "motion": "stretches Nd–S"}, {"frequency_cm-1": 202, "symmetry": "Bu (⊥ b)", "relative_intensity": 30, "raman_active": false, "kinetic_energy": "S 81%", "motion": "turns SiS₄ groups"}, {"frequency_cm-1": 206, "symmetry": "Ag", "relative_intensity": null, "raman_active": true, "kinetic_energy": "S 92%", "motion": "bends SiS₄ groups"}, {"frequency_cm-1": 208, "symmetry": "Bg", "relative_intensity": null, "raman_active": true, "kinetic_energy": "S 77%", "motion": "bends SiS₄ groups"}, {"frequency_cm-1": 215, "symmetry": "Au (∥ b)", "relative_intensity": 0, "raman_active": false, "kinetic_energy": "S 81%, Si 17%"}, {"frequency_cm-1": 215, "symmetry": "Ag", "relative_intensity": null, "raman_active": true, "kinetic_energy": "S 87%", "motion": "stretches Nd–S"}, {"frequency_cm-1": 216, "symmetry": "Bg", "relative_intensity": null, "raman_active": true, "kinetic_energy": "S 71%", "motion": "stretches Nd–S"}, {"frequency_cm-1": 233, "symmetry": "Bu (⊥ b)", "relative_intensity": 4, "raman_active": false, "kinetic_energy": "S 92%", "motion": "bends SiS₄ groups"}, {"frequency_cm-1": 245, "symmetry": "Ag", "relative_intensity": null, "raman_active": true, "kinetic_energy": "S 90%", "motion": "bends SiS₄ groups"}, {"frequency_cm-1": 248, "symmetry": "Bg", "relative_intensity": null, "raman_active": true, "kinetic_energy": "S 91%", "motion": "stretches Nd–S"}, {"frequency_cm-1": 250, "symmetry": "Au (∥ b)", "relative_intensity": 21, "raman_active": false, "kinetic_energy": "S 85%", "motion": "bends SiS₄ groups"}, {"frequency_cm-1": 250, "symmetry": "Bu (⊥ b)", "relative_intensity": 20, "raman_active": false, "kinetic_energy": "S 90%", "motion": "bends SiS₄ groups"}, {"frequency_cm-1": 261, "symmetry": "Bu (⊥ b)", "relative_intensity": 5, "raman_active": false, "kinetic_energy": "S 89%", "motion": "bends SiS₄ groups"}, {"frequency_cm-1": 262, "symmetry": "Au (∥ b)", "relative_intensity": 11, "raman_active": false, "kinetic_energy": "S 89%", "motion": "bends SiS₄ groups"}, {"frequency_cm-1": 272, "symmetry": "Bu (⊥ b)", "relative_intensity": 39, "raman_active": false, "kinetic_energy": "S 89%", "motion": "bends SiS₄ groups"}, {"frequency_cm-1": 276, "symmetry": "Au (∥ b)", "relative_intensity": 0, "raman_active": false, "kinetic_energy": "S 96%", "motion": "bends SiS₄ groups"}, {"frequency_cm-1": 278, "symmetry": "Bg", "relative_intensity": null, "raman_active": true, "kinetic_energy": "S 92%", "motion": "bends SiS₄ groups"}, {"frequency_cm-1": 284, "symmetry": "Ag", "relative_intensity": null, "raman_active": true, "kinetic_energy": "S 94%", "motion": "bends SiS₄ groups"}, {"frequency_cm-1": 286, "symmetry": "Bu (⊥ b)", "relative_intensity": 35, "raman_active": false, "kinetic_energy": "S 78%, Si 20%", "motion": "bends SiS₄ groups"}, {"frequency_cm-1": 290, "symmetry": "Au (∥ b)", "relative_intensity": 1, "raman_active": false, "kinetic_energy": "S 95%", "motion": "bends SiS₄ groups"}, {"frequency_cm-1": 291, "symmetry": "Ag", "relative_intensity": null, "raman_active": true, "kinetic_energy": "S 82%, Si 17%", "motion": "bends SiS₄ groups"}, {"frequency_cm-1": 291, "symmetry": "Bg", "relative_intensity": null, "raman_active": true, "kinetic_energy": "S 97%", "motion": "bends SiS₄ groups"}, {"frequency_cm-1": 304, "symmetry": "Bg", "relative_intensity": null, "raman_active": true, "kinetic_energy": "S 92%", "motion": "bends SiS₄ groups"}, {"frequency_cm-1": 307, "symmetry": "Ag", "relative_intensity": null, "raman_active": true, "kinetic_energy": "S 98%", "motion": "bends SiS₄ groups"}, {"frequency_cm-1": 409, "symmetry": "Bu (⊥ b)", "relative_intensity": 1, "raman_active": false, "kinetic_energy": "S 99%", "motion": "stretches Si–S symmetrically"}, {"frequency_cm-1": 411, "symmetry": "Bg", "relative_intensity": null, "raman_active": true, "kinetic_energy": "S 99%", "motion": "stretches Si–S symmetrically"}, {"frequency_cm-1": 412, "symmetry": "Ag", "relative_intensity": null, "raman_active": true, "kinetic_energy": "S 100%", "motion": "stretches Si–S symmetrically"}, {"frequency_cm-1": 417, "symmetry": "Au (∥ b)", "relative_intensity": 2, "raman_active": false, "kinetic_energy": "S 100%", "motion": "stretches Si–S symmetrically"}, {"frequency_cm-1": 520, "symmetry": "Ag", "relative_intensity": null, "raman_active": true, "kinetic_energy": "Si 61%, S 39%", "motion": "stretches Si–S antisymmetrically"}, {"frequency_cm-1": 521, "symmetry": "Au (∥ b)", "relative_intensity": 65, "raman_active": false, "kinetic_energy": "Si 62%, S 38%", "motion": "stretches Si–S antisymmetrically"}, {"frequency_cm-1": 530, "symmetry": "Bu (⊥ b)", "relative_intensity": 76, "raman_active": false, "kinetic_energy": "Si 60%, S 40%", "motion": "stretches Si–S antisymmetrically"}, {"frequency_cm-1": 535, "symmetry": "Ag", "relative_intensity": null, "raman_active": true, "kinetic_energy": "Si 61%, S 39%", "motion": "stretches Si–S antisymmetrically"}, {"frequency_cm-1": 535, "symmetry": "Bg", "relative_intensity": null, "raman_active": true, "kinetic_energy": "Si 60%, S 39%", "motion": "stretches Si–S antisymmetrically"}, {"frequency_cm-1": 536, "symmetry": "Bu (⊥ b)", "relative_intensity": 82, "raman_active": false, "kinetic_energy": "Si 61%, S 39%", "motion": "stretches Si–S antisymmetrically"}, {"frequency_cm-1": 543, "symmetry": "Au (∥ b)", "relative_intensity": 49, "raman_active": false, "kinetic_energy": "Si 61%, S 39%", "motion": "stretches Si–S antisymmetrically"}, {"frequency_cm-1": 545, "symmetry": "Bg", "relative_intensity": null, "raman_active": true, "kinetic_energy": "Si 62%, S 37%", "motion": "stretches Si–S antisymmetrically"}, {"frequency_cm-1": 547, "symmetry": "Bg", "relative_intensity": null, "raman_active": true, "kinetic_energy": "Si 64%, S 36%", "motion": "stretches Si–S antisymmetrically"}, {"frequency_cm-1": 550, "symmetry": "Ag", "relative_intensity": null, "raman_active": true, "kinetic_energy": "Si 62%, S 38%", "motion": "stretches Si–S antisymmetrically"}, {"frequency_cm-1": 550, "symmetry": "Bu (⊥ b)", "relative_intensity": 100, "raman_active": false, "kinetic_energy": "Si 62%, S 38%", "motion": "stretches Si–S antisymmetrically"}, {"frequency_cm-1": 572, "symmetry": "Au (∥ b)", "relative_intensity": 8, "raman_active": false, "kinetic_energy": "Si 63%, S 37%", "motion": "stretches Si–S antisymmetrically"}]}, "structure": {"cell": {"a": 15.751, "b": 7.724, "c": 10.954, "beta": 97.38}, "sites": [["Nd", "4e", 0, 0.1098, 0.25], ["Nd", "8f", 0.1959, 0.3782, 0.6844], ["Si", "8f", 0.1599, 0.0343, 0.0299], ["S", "8f", 0.0666, 0.1566, 0.5485], ["S", "8f", 0.1454, 0.2485, 0.1446], ["S", "8f", 0.1483, 0.0944, 0.8403], ["S", "8f", 0.2165, 0.4289, 0.4151], ["Br", "4e", 0, 0.5053, 0.25]], "relaxed_in": "r²SCAN", "starting_structure": "a measured one from the Crystallography Open Database"}, "ground_state": {"method": "r²SCAN", "program": "our DFT code", "energy_above_hull_meV_per_atom": 0, "magnetic_order_without_4f_moments": "none"}, "notes_on_the_results": {"notes": ["The second strongest line, at 536 cm⁻¹, is 82% as strong as the strongest, so a small error could make them change places.", "The Born charges, as means over directions and each element's atoms, are 3.98 for Nd, 2.72 for Si, −1.98 for S and −1.52 for Br. A line's dipole needn't follow from the mean Born charges, since their principal values run from 3.03 to 4.98 for Nd, from 2.17 to 3.51 for Si, from −2.81 to −1.35 for S and from −2.13 to −0.58 for Br."]}, "run_times": {"this_property": ["Our DFT code, r²SCAN DFPT Γ-point phonons, permittivity and Born charges with their ground state (28 atoms, 18 k-points, 144-point k-mesh for the field's response in a reduced basis): 16 min on 16 vCPUs (AMD EPYC)."]}}